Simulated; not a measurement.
{"formula": "RaVF6", "space_group": "C2/m", "property": "band gap", "method": {"name": "HSE06, without phonons or spin–orbit coupling, but for the values that name the coupling", "program": "dft", "known_error": "In our tests on 44 magnetic insulators of 3d metals, HSE06 missed the measured gap, mostly an edge of absorption, by 0.7 eV on average, and was usually too wide."}, "notes": ["The least direct gap is taken within one spin.", "Excitations within a partly filled d shell can absorb light far below this gap.", "That is with the moments along c, and is only an estimate, since a magnet's band edges may be other states in the two methods.", "Coordinates of k are in the reciprocal axes of the conventional cell.", "The remaining notes are on the crystal's structure and ground state.", "Nearly all the compounds of Ra from which the hull is built are copies of like elements' compounds, so a missing competing phase is likelier than usual.", "r²SCAN+U can choose the wrong magnetic order, or give one to a crystal that really has none.", "A U can give moments to a compound with one d electron that really has none, as it does the metal SrVO₃, and VO₂, whose ions really pair.", "With a U, an order of the d orbitals can distort a crystal far more than it really does."], "caution": "The crystal's structure or ground state is in some doubt; see the notes after the results.", "values": {"band_gap_eV": 3.24, "gap_type": "indirect", "valence_top_at": "zone-boundary point k = (0, 0, 0.5)", "conduction_bottom_at": "zone-boundary point k = (0.5, 0.5, −0.5)", "least_direct_gap_eV": 3.33, "least_direct_gap_at": "zone-boundary point k = (0, 0, 0.5)", "band_gap_with_spin_orbit_eV": 3.24, "sizes_of_the_largest_moments_within_atomic_spheres_μB": {"V": 0.78}}, "structure": {"cell": {"a": 6.563, "b": 7.573, "c": 4.913, "beta": 102.5}, "sites": [["Ra", "2a", 0, 0, 0], ["V", "2d", 0, 0.5, 0.5], ["F", "4i", 0.2338, 0, 0.5776], ["F", "8j", 0.0918, 0.3286, 0.7628]], "relaxed_in": "r²SCAN+U (U = 1 eV on V)", "starting_structure": "a calculated one, made by putting other elements into a structure from the Materials Project or the Crystallography Open Database, with its cell estimated from like compounds, by learned potentials and a fit to DFT's volumes"}, "ground_state": {"method": "r²SCAN+U", "program": "dft", "energy_above_hull_meV_per_atom": 0, "band_gap_eV": 1.35, "band_gap_with_spin_orbit_eV": 1.35, "magnetic_order": "ferromagnetic", "kind_of_order_is_decided_in_this_method": false}, "notes_on_the_results": {"notes": ["Both edges belong to the majority spin.", "Spin–orbit coupling doesn't change the gap in r²SCAN+U on this structure, and so is taken not to change HSE06's.", "The remaining notes are on the crystal's structure and ground state.", "The crystal's structure is within 0.1 Å of space group R-3m.", "The crystal's relaxation began in space group R-3m with 8 atoms in the primitive cell, and didn't keep that symmetry.", "The magnetic order is undecided, since the lowest states are too close to rank with confidence.", "The gap depends on the order: in r²SCAN+U and on the same k-points, another state, with opposed spins and no net moment, has a gap that is 0.09 eV wider."]}, "run_times": {"this_property": ["HSE06 single point with band energies (8 atoms, 75 k-points, bands at 5 k-points, spin-polarised): 48 s on 16 vCPUs (Intel Xeon)."]}}